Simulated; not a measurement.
{"formula": "Cd4Te3S", "space_group": "Pmm2", "property": "point defect", "of": {"defect": "interstitial H"}, "method": {"name": "r²SCAN+rVV10 supercell at one k-point, searched from several starting structures in PBEsol, corrected for its size, and set against HSE06's band edges", "program": "VASP 6.6.1, with our DFT code for the band edges and the permittivity, and pydefect 0.10.1 for the correction", "known_error": "Hydrogen's levels were 0.07 eV from measured ones on average in eight semiconductors; formation energies were 0.5 eV off for Schottky and Frenkel pairs, nearly all in halides, and a like calculation of neutral oxygen vacancies was 0.8 eV off."}, "notes": ["Charges from +1 to −1 were calculated, in a supercell of 48 atoms whose images lie 11.0 Å apart. There, at one mean-value k-point, away from Γ, VASP relaxed eleven defect structures with PBEsol, and then, with r²SCAN+rVV10, the best at each charge that the defect held. A relaxation stops, often at its first step in the second functional, once it is predicted to gain under 4 meV more in the first or 8 meV in the second, and that gain is counted. One that runs out of steps may have up to 50 meV left. The size correction (after Kumagai and Oba) uses a static permittivity of 10.3 to 10.6 by axis.", "H₂ is taken as no richer than at 1000 K and 1 bar, and all else is at 0 K. Steam and hydrogen's other gaseous compounds are counted only as solids at 0 K, so in a crystal that hydrogen reduces easily the true formation energy is higher.", "Only its likeliest places were calculated, so a lower one may have been missed. Only the nearest neighbours are listed, so longer bonds may be left out.", "The remaining notes are on the crystal's structure and ground state.", "Without spin–orbit coupling, a narrow gap in r²SCAN+rVV10 of a compound of Sb, Te, Hg or Tl can be too wide as well as too narrow.", "With spin–orbit coupling a gap in r²SCAN+rVV10 is usually too narrow, so it needn't be nearer the real one than the gap without."], "caution": "The crystal's structure or ground state is in some doubt; see the notes after the results.", "values": {"host_band_gap_eV": 1.35, "stable_charges": [1, -1], "transition_levels": [{"charges": "+1/-1", "above_valence_band_eV": 1.11, "below_conduction_band_eV": 0.24}], "formation_energy_with_fermi_level_at_valence_band_top_eV": {"+1": 0.72, "-1": 2.94}, "formation_energy_with_fermi_level_in_mid_gap_eV": 1.4, "growth_for_these_energies": {"favours_the_defect": "most", "chemical_potentials_from_elements_at_0_K_eV": {"H": -0.71}, "in_equilibrium_with": ["H₂ gas at 1000 K and 1 bar"]}}, "structure": {"cell": {"a": 4.493, "b": 9.017, "c": 6.305}, "sites": [["Cd", "1a", 0, 0, 0], ["Cd", "1b", 0, 0.5, 0.0561], ["Cd", "2h", 0.5, 0.2697, 0.4989], ["Te", "1c", 0.5, 0, 0.2673], ["Te", "2g", 0, 0.2628, 0.7653], ["S", "1d", 0.5, 0.5, 0.2623]], "relaxed_in": "r²SCAN+rVV10", "starting_structure": "a calculated one, made by putting other elements into a structure from the Materials Project or the Crystallography Open Database and relaxing it with the learned potential PET-OMat"}, "ground_state": {"method": "r²SCAN+rVV10", "program": "our DFT code", "energy_above_hull_meV_per_atom": 21, "magnetic_order": "none"}, "notes_on_the_results": {"notes": ["Aligned by the mean electrostatic potential, HSE06's valence-band top lies 0.23 eV below r²SCAN+rVV10's, and its conduction-band bottom 0.21 eV above r²SCAN+rVV10's, whose gap is 0.91 eV with the supercell's settings. These values leave out spin–orbit coupling, which narrows the ground state's gap by 0.18 eV. Unless it is said below, a deep level stays put while those edges move, so its depth changes by that edge's shift.", "The level (+1/−1) takes more than one electron at once (negative U), and there the charge 0 lies 0.23 eV higher by a hydrogen-like estimate.", "At a charge of +1, it has 1 S at 1.35 Å, and one Cd atom has moved 1.0 Å away from it. At a charge of −1, it has 2 Cd at 1.89 to 2.03 Å.", "The remaining notes are on the crystal's structure and ground state.", "Another structure of this formula, one from Alexandria in space group Pmn2_1, lies 7 meV per atom below the crystal."]}, "run_times": {"this_property": ["Our DFT code, r²SCAN single point, 2 runs (8 atoms): 12 s (140 k-points) and 21 s (36 k-points) on 4 vCPUs (AMD EPYC).", "Our DFT code, r²SCAN single point with band energies, 4 runs (8 atoms): from 11 s (96 k-points, bands at 4 k-points) to 65 s (96 k-points, bands at 108 k-points) on 4 vCPUs, summing to 2.3 min.", "Our DFT code, HSE06 single point (8 atoms, 72 k-points): 81 s on 16 vCPUs (AMD EPYC).", "Our DFT code, r²SCAN DFPT Γ-point phonons, permittivity and Born charges with their ground state (8 atoms, 96 k-points, 350-point k-mesh for the density and further k-points of its own for the field's response): 9.9 min on 4 vCPUs (Intel Xeon Platinum 8488C).", "pydefect, finite-size charge corrections, 14 runs: 2 to 3 s each on 4 vCPUs (AMD EPYC), summing to 34 s.", "Its runs, timed or not, include those on the perfect crystal, and any on an element, but not those behind its hull of competing phases."]}}